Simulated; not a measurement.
{"formula": "PdZn15", "space_group": "P-6m2", "property": "relaxed structure and formation energy", "method": {"name": "r²SCAN", "program": "dft", "known_error": "On alloys and other crystals with few anions or none in our tests, it missed measured formation enthalpies by 0.05 eV per atom and volumes by 1.5% on average. Its competing phases and elements may have used any of our builds. Put on one zero, their energies agreed within 0.13 meV per atom in nine of ten, but about one magnetic run in fifty ended in another state."}, "notes": ["The hull is built from a list of measured and predicted phases of these elements, in the same method. Most of those were relaxed by a learned potential and then loosely by DFT, which in a few left the potential's cell as it was.", "In our tests the cohesive energies of 22 transition metals missed by 0.4 eV per atom on average, and a compound carries its elements' errors in proportion.", "The states at the Fermi level are averaged over about 0.1 eV.", "A label such as Zn1 counts that element's sites, in the structure's order.", "The formation energy is relative to fcc Pd (ferromagnetic in r²SCAN, unlike the real metal; the moments lower that metal by about 10 meV per Pd atom) and hcp Zn.", "Our list of phases has no other structure of this formula, so none was compared."], "structure": {"cell": {"a": 5.489, "c": 8.563}, "sites": [["Pd", "1a", 0, 0, 0], ["Zn", "1b", 0, 0, 0.5], ["Zn", "2h", "1/3", "2/3", 0.2538], ["Zn", "3j", 0.4984, 0.5016, 0], ["Zn", "3k", 0.5007, 0.4993, 0.5], ["Zn", "6n", 0.8334, 0.1666, 0.25]], "relaxed_in": "r²SCAN", "before_relaxation": {"source": "a calculated one from the Alexandria database", "space_group": "P-6m2", "cell": {"a": 5.444, "c": 9.198}, "sites": [["Pd", "1a", 0, 0, 0], ["Zn", "1b", 0, 0, 0.5], ["Zn", "2h", "1/3", "2/3", 0.2543], ["Zn", "3j", 0.4985, 0.5015, 0], ["Zn", "3k", 0.5009, 0.4991, 0.5], ["Zn", "6n", 0.8335, 0.1665, 0.2459]]}}, "values": {"formation_energy_eV_per_atom": -0.105, "energy_above_hull_meV_per_atom": 1, "cohesive_energy_eV_per_atom": 1.74, "band_gap_eV": 0.0, "states_at_fermi_level_per_eV_per_atom": 0.15, "unenhanced_sommerfeld_coefficient_mJ_per_K2_per_mol_of_atoms": 0.36, "density_g_per_cm3": 8.08, "volume_Å3_per_atom": 13.96, "magnetic_order": "none", "dimensions_of_bonding": 3, "is_polar": false, "nearest_neighbours_Å": {"Zn–Zn": 2.64, "Pd–Zn": 2.66}, "neighbours": {"Pd": "12 Zn (6 at 2.66 and 6 at 2.74 Å) [anticuboctahedron]", "Zn1": "12 Zn (6 at 2.66 and 6 at 2.74 Å) [anticuboctahedron]", "Zn2": "12 Zn (3 at 2.64, 3 at 2.68 and 6 at 2.74 Å) [anticuboctahedron]", "Zn3": "10 Zn at 2.67 to 2.77 Å and 2 Pd at 2.74 Å [anticuboctahedron]", "Zn4": "12 Zn at 2.64 to 2.76 Å [anticuboctahedron]", "Zn5": "11 Zn at 2.66 to 2.75 Å and 1 Pd at 2.66 Å [anticuboctahedron]"}, "lowest_mixture_of_other_formulas": [{"formula": "Zn", "share_of_atoms": 0.594}, {"formula": "Pd2Zn11", "space_group": "I-43m", "share_of_atoms": 0.406, "formation_energy_eV_per_atom": -0.261, "structure_is_by_analogy": true}], "energy_above_that_mixture_meV_per_atom": 1}, "notes_on_the_results": {"notes": ["DFT reaches this structure both by itself and after a learned potential has taken the relaxation's first steps. No distortion of lower symmetry was looked for, except any that an order of spins or orbitals brings, so the crystal may be unstable against one.", "The relaxed crystal is itself among the listed phases, one from Alexandria.", "No lower state came from starting with parallel spins."]}, "run_times": {"relaxation_and_ground_state": ["The learned potential PET-MAD, first guess at the structure, which DFT may not use (16 atoms): 19 s on 4 vCPUs (AMD EPYC).", "r²SCAN single point, 5 runs (16 atoms): from 14 s (48 k-points, spin-polarised) to 30 s (196 k-points, spin-polarised, light settings) on 4 vCPUs (AMD EPYC), summing to 1.7 min.", "r²SCAN single point (16 atoms, 1,152 k-points): 16 s on 16 vCPUs (AMD EPYC).", "r²SCAN relaxation, 3 runs (16 atoms): from 17 s (245 k-points, 6 steps) to 32 s (1,152 k-points, 5 steps) on 16 vCPUs (AMD EPYC), summing to 69 s.", "r²SCAN relaxation (16 atoms, 75 k-points, 5 steps): 16 s on 4 vCPUs (AMD EPYC).", "r²SCAN single point with band energies (16 atoms, 245 k-points, bands at 95 k-points): 15 s on 16 vCPUs (AMD EPYC).", "Together these used 36 vCPU-minutes."]}}